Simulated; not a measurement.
{"formula": "GeIrS3", "space_group": "P2_1/m", "property": "electric field gradients and quadrupole couplings", "method": {"name": "r²SCAN+rVV10", "program": "dft", "known_error": "These runs use's own PAW data, which differ from the ground state's."}, "notes": ["The gradients are for atoms at rest. Vzz is the tensor's principal value of largest size. A coupling is the size of eQVzz/h, for the isotope's tabulated quadrupole moment Q (Stone, IAEA, INDC(NDS)-0833, 2021). A site's number counts its element's sites in the structure's order.", "Spin–orbit coupling is left out, which can move the gradients at and beside Ir. In our tests it moved some heavy elements' by next to nothing, and Bi's in Bi₂Se₃ by over half."], "caution": "Some of these results are doubtful; see the notes after them.", "structure": {"cell": {"a": 6.128, "b": 3.544, "c": 8.623, "beta": 91.56}, "sites": [["Ge", "2e", 0.0825, 0.25, 0.201], ["Ir", "2e", 0.4199, 0.25, 0.8254], ["S", "2e", 0.0936, 0.25, 0.6714], ["S", "2e", 0.4273, 0.25, 0.3185], ["S", "2e", 0.7099, 0.25, 0.0165]], "relaxed_in": "r²SCAN+rVV10", "starting_structure": "a calculated one from the Alexandria database"}, "values": {"sites": {"Ge": {"Vzz_1e21_V_per_m2": -2.85, "asymmetry": 0.72, "isotope": "73Ge", "quadrupole_coupling_size_MHz": 13.5, "highest_NQR_line_MHz": 2.15}, "Ir": {"Vzz_1e21_V_per_m2": 9.35, "asymmetry": 0.64, "Vzz_axis": "along a", "isotope": "191Ir", "quadrupole_coupling_size_MHz": 185, "highest_NQR_line_MHz": 98.4}, "S1": {"Vzz_1e21_V_per_m2": -6.08, "asymmetry": 0.21, "isotope": "33S", "quadrupole_coupling_size_MHz": 10.2, "highest_NQR_line_MHz": 5.14}, "S2": {"Vzz_1e21_V_per_m2": -6.89, "asymmetry": 0.64, "isotope": "33S", "quadrupole_coupling_size_MHz": 11.6, "highest_NQR_line_MHz": 6.16}, "S3": {"Vzz_1e21_V_per_m2": 2.07, "asymmetry": 0.15, "isotope": "33S", "quadrupole_coupling_size_MHz": 3.47, "highest_NQR_line_MHz": 1.74}}}, "ground_state": {"method": "r²SCAN+rVV10", "program": "dft", "energy_above_hull_meV_per_atom": 107, "magnetic_order": "none"}, "notes_on_the_results": {"notes": ["By Löwdin's projections in the DFT code, Ir's d orbitals hold 7.83 electrons, and dxy + dx²−y² − (dxz + dyz)/2 − dz² is +0.04, with z along the axis of Vzz. These counts move charge from anions to cations, so they compare only between sites with like neighbours, and to about 0.03 electron. A positive imbalance makes Vzz more positive, but uneven p orbitals, which aren't counted, often outweigh it.", "The gradient at Ir is less sure than the known error says.", "At Ge, S1, S2 and S3, a coarser mesh of k-points may change the gradient by up to a quarter, or by 0.04 × 10²¹ V/m² where it is small."]}, "run_times": {"this_property": ["r²SCAN+rVV10 single point with electric field gradients (10 atoms, 2,100 k-points): 51 s on 16 vCPUs (Intel Xeon).", "r²SCAN+rVV10 single point with electric field gradients on a coarser k-mesh as a check (10 atoms, 972 k-points): 1.8 min on 4 vCPUs (Intel Xeon).", "r²SCAN+rVV10 single point (10 atoms, 448 k-points): 15 s on 16 vCPUs (AMD EPYC).", "Together these used 25 vCPU-minutes."]}}